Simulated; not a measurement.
{"formula": "Zr3Pt3In2Al", "space_group": "Amm2", "property": "electric field gradients and quadrupole couplings", "method": {"name": "r²SCAN", "program": "dft", "known_error": "These runs use's own PAW data, which differ from the ground state's."}, "notes": ["The gradients are for atoms at rest. Vzz is the tensor's principal value of largest size. A coupling is the size of eQVzz/h, for the isotope's tabulated quadrupole moment Q (Stone, IAEA, INDC(NDS)-0833, 2021). A site's number counts its element's sites in the structure's order.", "Spin–orbit coupling is left out, which can move the gradients at and beside Pt and In. In our tests it moved some heavy elements' by next to nothing, and Bi's in Bi₂Se₃ by over half.", "At Zr1, Zr2, In and Al, a coarser mesh of k-points may change the gradient by up to a quarter, or by 0.04 × 10²¹ V/m² where it is small."], "caution": "Some of these results are doubtful; see the notes after them.", "values": {"sites": {"Zr1": {"Vzz_1e21_V_per_m2": 6.32, "asymmetry": 0.27, "isotope": "91Zr", "quadrupole_coupling_size_MHz": 26.9, "highest_NQR_line_MHz": 7.96}, "Zr2": {"Vzz_1e21_V_per_m2": -2.81, "asymmetry": 0.76, "isotope": "91Zr", "quadrupole_coupling_size_MHz": 12.0, "highest_NQR_line_MHz": 3.3}, "Pt1": {"Vzz_1e21_V_per_m2": 18.9, "asymmetry": 0.2, "Vzz_axis": "along a"}, "Pt2": {"Vzz_1e21_V_per_m2": 26.7, "asymmetry": 0.38, "Vzz_axis": "along a"}, "In": {"Vzz_1e21_V_per_m2": 5.96, "asymmetry": 0.83, "isotope": "115In", "quadrupole_coupling_size_MHz": 111, "highest_NQR_line_MHz": 17.5}, "Al": {"Vzz_1e21_V_per_m2": 0.47, "asymmetry": 0.17, "isotope": "27Al", "quadrupole_coupling_size_MHz": 1.65, "highest_NQR_line_MHz": 0.493}}}, "structure": {"cell": {"a": 3.68, "b": 12.815, "c": 7.256}, "sites": [["Zr", "2a", 0, 0, 0], ["Zr", "4d", 0, 0.1955, 0.387], ["Pt", "2a", 0, 0, 0.5699], ["Pt", "4e", 0.5, 0.1602, 0.1068], ["In", "4e", 0.5, 0.1324, 0.7264], ["Al", "2b", 0.5, 0, 0.3328]], "relaxed_in": "r²SCAN", "starting_structure": "a calculated one from the Open Quantum Materials Database"}, "ground_state": {"method": "r²SCAN", "program": "dft", "energy_above_hull_meV_per_atom": 0, "magnetic_order": "none"}, "notes_on_the_results": {"notes": ["By Löwdin's projections in the DFT code, Pt1's d orbitals hold 8.97 electrons, and dxy + dx²−y² − (dxz + dyz)/2 − dz² is −0.06, with z along the axis of Vzz; Pt2's d orbitals hold 8.90 electrons, and dxy + dx²−y² − (dxz + dyz)/2 − dz² is −0.03, with z along the axis of Vzz. These counts move charge from anions to cations, so they compare only between sites with like neighbours, and to about 0.03 electron. A positive imbalance makes Vzz more positive, but uneven p orbitals, which aren't counted, often outweigh it.", "The gradient at Pt1 and Pt2 is what is left of large parts that cancel.", "We haven't compared a gradient at Pt1 and Pt2 with measurement, so the known error doesn't cover it.", "Where the asymmetry is near 1, Vzz's sign and axis say little."]}, "run_times": {"this_property": ["r²SCAN single point with electric field gradients (9 atoms, 2,304 k-points): 5.9 min on 4 vCPUs (Intel Xeon).", "r²SCAN single point with electric field gradients on a coarser k-mesh as a check (9 atoms, 1,120 k-points): 2.0 min on 4 vCPUs (Intel Xeon).", "r²SCAN single point (9 atoms, 540 k-points): 57 s on 4 vCPUs (AMD EPYC).", "Together these used 36 vCPU-minutes."]}}